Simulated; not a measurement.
{"formula": "Bi2Ti4O11", "space_group": "C2/m", "property": "surface energy and band edges", "of": {"face": "(0 1 0)", "termination": "Bi2Ti4O11, with Bi2Ti4O11 at 1.89 Å beneath it as cut"}, "method": {"name": "r²SCAN on a slab, with HSE06 for the band edges that are marked so", "program": "dft", "known_error": "In our tests on ten faces, ionisation energies were on average 0.4 eV off in HSE06 and 0.8 in r²SCAN, and up to 1.1 and 1.7 too low (MgO), and seven faces' affinities 0.3 and 0.4 eV off on average, and up to 0.9 and 1.2; the surface energy is untested."}, "notes": ["The cut breaks 7.3 Bi–O (2.37 to 2.45 Å) and 7.3 Ti–O (1.91 to 1.94 Å) bonds per nm², for the two new faces together.", "The slab is bare and stoichiometric. A learned potential (PET-OMat) chose its cut and starting positions, from which r²SCAN relaxed it, with its middle held. A reconstruction may have been missed.", "The values leave out spin–orbit coupling."], "caution": "Some of these results are doubtful; see the notes after them.", "structure": {"cell": {"a": 14.723, "b": 3.777, "c": 10.164, "beta": 132.79}, "sites": [["Bi", "4i", 0.3898, 0, 0.1404], ["Ti", "4i", 0.1191, 0, 0.5331], ["Ti", "4i", 0.1618, 0, 0.2183], ["O", "2a", 0, 0, 0], ["O", "4i", 0.0633, 0, 0.6683], ["O", "4i", 0.1255, 0, 0.3551], ["O", "4i", 0.2094, 0, 0.0501], ["O", "4i", 0.2994, 0, 0.7601], ["O", "4i", 0.3547, 0, 0.4291]], "relaxed_in": "r²SCAN", "starting_structure": "a calculated one from the Materials Project", "slab": {"atoms": 153, "thickness_A": 17.0, "surface_cell": {"a": 10.16, "b": 10.81, "gamma": 89.1}}}, "values": {"surface_energy_J_per_m2": 0.84, "ionisation_energy_eV": 6.2, "electron_affinity_eV": 3.7, "ionisation_energy_hse06_eV": 6.78, "electron_affinity_hse06_eV": 3.25, "gap_at_face_eV": 2.5, "tensile_surface_stress_averaged_over_directions_N_per_m": 0.6, "outer_atoms_move_out_from_slab_middle_A": {"O": {"least": -0.15, "greatest": 0.33}, "Ti": -0.12, "Bi": -0.21}}, "ground_state": {"method": "r²SCAN", "program": "dft", "energy_above_hull_meV_per_atom": 0, "magnetic_order": "none"}, "notes_on_the_results": {"notes": ["The surface energy isn't converged with thickness: a thinner slab gives 0.77 J/m².", "The surface stress isn't converged with thickness: a thinner slab gives 0.4 N/m.", "The remaining notes are on the crystal's structure and ground state.", "Without spin–orbit coupling, a wide gap in r²SCAN of an oxide of Bi is typically within about 10% of the measured edge of absorption."]}, "run_times": {"this_property": ["The learned potential PET-OMat, first guess at the structure, which DFT may not use (17 atoms): 9 s on 4 vCPUs (Intel Xeon).", "The learned potential PET-OMat, screening and relaxations of candidate slabs, 4 runs: from 62 s (at most 128 atoms, 1 face) to 9.2 min (at most 128 atoms, 16 faces) on 16 vCPUs (AMD EPYC), summing to 16 min.", "r²SCAN relaxation in a fixed cell, 6 runs (cell with vacuum): from 97 s (51 atoms, 9 k-points, 8 steps) to 36 min (153 atoms, 4 k-points, 9 steps) on 16 vCPUs, summing to 64 min.", "r²SCAN single point, 9 runs (cell with vacuum): from 19 s (68 atoms, 4 k-points) to 3.4 min (153 atoms, 4 k-points) on 16 vCPUs, summing to 9.9 min.", "r²SCAN single point, 3 runs (17 atoms): from 11 s (52 k-points) to 23 s (96 k-points) on 4 vCPUs (AMD EPYC), summing to 47 s.", "r²SCAN single point with band energies, 3 runs (cell with vacuum): from 3.8 min (85 atoms, 9 k-points, bands at 20 k-points) to 54 min (153 atoms, 4 k-points, bands at 14 k-points) on 16 vCPUs, summing to 62 min.", "r²SCAN single point with band energies, 2 runs (17 atoms, bands at 1 k-point): 5 s (40 k-points) and 6 s (60 k-points) on 4 vCPUs (AMD EPYC).", "HSE06 single point with band energies (17 atoms, 60 k-points, bands at 4 k-points): 95 s on 16 vCPUs (AMD EPYC).", "HSE06 single point, 2 runs (4 k-points, cell with vacuum): 13 min (51 atoms) and 40 min (68 atoms) on 16 vCPUs (AMD EPYC).", "HSE06 single point (102 atoms, 4 k-points, cell with vacuum): 31 min on 32 vCPUs (AMD EPYC).", "Together these used 72 vCPU-hours.", "These runs were for 3 cuts of its faces together."]}}